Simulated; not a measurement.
{"formula": "Y6Sb5Se", "space_group": "C2/m", "property": "optical response and colour of a metal", "method": {"name": "r²SCAN+rVV10", "program": "dft", "known_error": "In our tests on 21 metals, its reflectance near 633 nm missed the measured one by 4 percentage points in the median, but by 19 to 28 in copper, TiN and AuAl₂, and in an earlier test by 38 in VN."}, "notes": ["The spectrum is that of independent particles, without local fields or spin–orbit coupling. The free electrons' damping isn't calculated, but taken as 0.1 eV. The transitions between bands are smeared by 0.1 eV, and their lifetimes, which would smooth peaks and dips, are left out.", "A reflectance is a flat surface's at normal incidence, and the colour is that of its mirror reflection in daylight. They and ε are means over polarisations. The film is free-standing and has that mean ε, and the sunlight is AM1.5G. The sphere is far smaller than the wavelength, and a value for a range is a mean over photon energy.", "The lowest plasmon is taken as the first energy at which ε₁ rises through zero with an ε₂ under 2, or under 5 if that zero is sharp. The strongest peak of energy loss can lie far higher."], "structure": {"cell": {"a": 7.489, "b": 12.977, "c": 7.489, "beta": 109.45}, "sites": [["Y", "4i", 0.2541, 0, 0.75], ["Y", "8j", 0.2469, 0.3354, 0.7473], ["Sb", "2a", 0, 0, 0], ["Sb", "4g", 0, 0.3318, 0], ["Sb", "4h", 0, 0.1664, 0.5], ["Se", "2d", 0, 0.5, 0.5]], "relaxed_in": "r²SCAN+rVV10", "starting_structure": "a calculated one from the Alexandria database"}, "values": {"unscreened_plasma_energy_of_free_electrons_eV": 3.1, "least_unscreened_plasma_energy_over_polarisations_eV": 3.03, "polarisation_of_plasmon_and_onset": "none, as they are those of the mean ε", "lowest_plasmon_eV": 0.82, "interband_onset_eV": null, "width_of_clear_window_above_plasmon_eV": 0.15, "reflectance_percent": {"450 nm": 37, "550 nm": 38, "633 nm": 38, "650 nm": 38}, "permittivity_at_633_nm": {"ε1": 10, "ε2": 11}, "interband_ε2": {"0.5 eV": 1.1, "0.75 eV": 0.33, "1 eV": 1.3, "1.25 eV": 6.3, "1.5 eV": 7.6, "2 eV": 11, "3 eV": 10, "5 eV": 10}, "colour_CIELAB": {"L*": 68, "a*": 0, "b*": 1, "C*": 1}, "sunlight_absorbed_by_an_opaque_piece_percent": 62, "daylight_through_a_10_nm_film_percent": 36, "width_of_hyperbolic_range_eV": 0.0, "absorption_of_a_small_sphere_in_water_um2_per_um3": {"400 to 700 nm": 12, "700 to 1350 nm": 3.9}, "mean_interband_ε2_from_800_to_2500_nm": 3.2}, "ground_state": {"method": "r²SCAN+rVV10", "program": "dft", "energy_above_hull_meV_per_atom": 0, "magnetic_order": "none"}, "notes_on_the_results": {"notes": ["The free electrons' plasma energy is 3.10 eV (3.2 at 37° from a, 3.1 at 18° from c and 3.0 along b). With the transitions between bands, the lowest plasmon lies at 0.82 eV, where the mean ε₁ rises through zero and ε₂, with the free electrons' part, is 2.0. With such a loss a zero counts only if its width is under a fifth of its energy, and this one's width is 0.09 eV, which depends on the assumed damping.", "Up to 8 eV, the mean ε₂ of the transitions between bands has a local peak of 11 at 2.2 eV. It is already over 1 at 0.3 eV, the lowest energy that is looked at, so no onset is given. But it falls under 1 higher up. Counting only energies below 5 eV, it stays there longest from 0.52 eV, and that stretch ends at 0.97 eV. It stays under 1 from the plasmon up to 0.97 eV, which is a clear window of 0.15 eV.", "Between 0.5 and 5 eV, a small sphere of it in water absorbs with its most prominent peak at 0.76 eV, where its cross-section for each volume is 32 μm² per μm³ and ε is −3.0 + 2.4i for the polarisation that absorbs most. By 5 eV that cross-section has risen further, to 44. The sphere's plasmon needs ε₁ near −3.5 and a small ε₂."]}, "run_times": {"this_property": ["r²SCAN+rVV10 single point with independent-particle optics (12 atoms, 192 k-points, 48-point k-mesh for the optics, 205 bands, k·p interpolation between the k-points): 64 s on 16 vCPUs (AMD EPYC)."]}}